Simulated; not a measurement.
{"material": "amorphous In₄₉Sn₃₆Ga₁₅ oxide", "family": "amorphous oxide semiconductors", "design": {"base": "In", "second": "Sn", "second_percent": 36, "third": "Ga", "third_percent": 15, "fourth": null, "fourth_percent": 0}, "nominal_atomic_percent": {"Ga": 5.6, "In": 18.28, "O": 62.69, "Sn": 13.43}, "method": "One cell of this glass, which learned potentials quenched from the melt and DFT then relaxed. One cell's values scatter about the glass's. Springs kept the hot anions from pairing. So fast a quench leaves more disorder than a real glass has, and the composition may really crystallise or unmix. VASP then calculated the cells in r²SCAN+rVV10 at one k-point, without spin. A cell counts as relaxed if no force is over 0.15 eV/Å. A learned potential proposes how the ions follow a strain or a field, and directions in which it slides are pinned. That can leave one cell's modulus a fifth too high. The moduli are Voigt's averages, an upper bound. Neighbours are counted within 1.32 times the cation's usual distance to its three nearest anions, and their means are over the cations. The mean bond length averages each kind of bond's median. The formation energy is from the elements' crystals and molecules, whose runs had their own cutoff and k-meshes, with no correction. The electrons' responses are plain r²SCAN's. ε∞ is from our DFT code, by perturbation theory on a 3×3×3 mesh, with the cells as VASP had relaxed them. The ions' part of κ is VASP's, with Born charges from a finite field at one k-point. The spectrum is VASP's, of independent electrons on a 3×3×3 mesh, with the empty bands raised by HSE06's shift. Tauc's line is fitted where α is 30,000 to 200,000 per cm, and no gap is given where it ends well below the cells' lowest transitions. The index is at 633 nm, from our DFT code's ε∞, with that spectrum's dispersion.", "check_against_measurements": {"summary": "Against measurements on dense films and bulk glasses of oxides and oxynitrides, this method's mean error, and its root-mean-square error in a change, were: density 1% low and 5% (45 cases); Young's modulus 18% low and 21% (29 cases); index 1% high and 3% (34 cases); dielectric constant κ 3% low and 37% (76 cases); Tauc gap 13% low and 23% (31 cases, and 1 with no value). Over amorphous materials of all sorts, they were 1% high and 2% for 50 bond lengths, and 1% high and 13% for 53 coordination numbers. No formation energy or thermal conductivity was compared. Those cases had ε∞ from VASP's finite field at one k-point, so the index and κ with our DFT code's ε∞ haven't been compared with measurements.", "properties": {"density": {"bar": "met", "least_change_taken_as_resolved": "12%"}, "Young's modulus": {"bar": "missed, with an error in a change of 21% (23% among films), against a bar of 11% and 64% for predicting no change", "least_change_taken_as_resolved": "26%"}, "refractive index": {"bar": "missed, with an error in a change of 4.1% among films, against a bar of 3.5% and 19% for predicting no change", "least_change_taken_as_resolved": "7%"}, "dielectric constant κ": {"bar": "missed, with an error in a change of 37% (45% among films), against a bar of 15% and 90% for predicting no change", "least_change_taken_as_resolved": "57%"}, "mean bond length": {"bar": "missed, with an error in a change of 2.7% among films, against a bar of 2% and 22% for predicting no change", "least_change_taken_as_resolved": "4%"}, "mean coordination number": {"bar": "missed, with an error in a change of 13% (15% among films), against a bar of 10% and 69% for predicting no change", "least_change_taken_as_resolved": "17%"}}}, "atoms_in_the_cell": {"Ga": 6, "In": 18, "O": 62, "Sn": 13}, "density_g_per_cm3": 6.564, "youngs_modulus_gpa": 116.655, "mean_coordination": 5.622, "mean_bond_length_angstrom": 2.1, "formation_energy_ev_per_atom": -1.79, "static_dielectric_constant": 16.403, "refractive_index": 2.15, "bulk_modulus_gpa": 116.925, "shear_modulus_gpa": 43.733, "electronic_dielectric_constant": 4.358, "hse06_gap_between_levels_at_gamma_ev": 2.295, "failures": [], "structure_from_the_learned_potential": {"cubic_cell_side_angstrom": 10.844, "positions_angstrom": {"Ga": [[4.813, 10.03, 3.26], [6.764, 0.775, 5.505], [1.267, 2.744, 3.985], [1.929, 4.565, 6.417], [10.794, 10.607, 0.077], [1.647, 5.147, 2.618]], "In": [[6.082, 7.069, 2.492], [7.672, 6.868, 8.463], [8.253, 2.119, 10.378], [1.381, 10.661, 3.06], [4.307, 6.406, 7.47], [6.892, 3.312, 7.258], [7.555, 9.864, 0.742], [4.671, 7.669, 10.478], [3.584, 1.403, 5.845], [8.196, 4.143, 2.961], [5.13, 9.278, 6.626], [8.626, 8.768, 5.384], [9.97, 7.742, 2.514], [0.617, 2.793, 0.942], [2.008, 4.985, 9.757], [4.537, 4.224, 4.286], [1.504, 7.94, 0.607], [2.632, 9.659, 8.668]], "O": [[3.229, 10.432, 6.8], [0.395, 4.468, 3.96], [6.834, 3.476, 1.105], [4.734, 2.331, 3.584], [10.798, 1.725, 2.883], [0.044, 6.099, 9.237], [0.476, 9.528, 1.609], [3.271, 9.292, 0.061], [4.129, 7.588, 5.777], [9.007, 5.765, 2.026], [4.878, 1.623, 0.428], [2.041, 9.251, 4.552], [6.477, 3.12, 9.356], [0.895, 4.99, 0.831], [5.641, 6.227, 9.099], [6.878, 2.536, 5.418], [10.516, 10.303, 4.365], [9.729, 9.848, 6.93], [2.885, 4.995, 7.867], [9.568, 3.479, 0.319], [4.385, 8.265, 3.096], [1.393, 7.084, 2.629], [1.523, 6.23, 5.666], [8.644, 4.938, 4.867], [9.211, 0.534, 0.974], [8.688, 2.159, 8.022], [5.279, 5.055, 6.084], [4.038, 4.017, 10.143], [7.628, 5.201, 7.224], [1.394, 0.889, 0.609], [10.072, 7.5, 4.522], [1.017, 3.115, 9.556], [2.737, 6.846, 10.24], [7.929, 5.6, 10.148], [8.63, 9.345, 2.462], [3.381, 0.084, 2.494], [10.061, 0.696, 9.413], [0.754, 9.264, 9.766], [7.904, 2.06, 2.928], [7.975, 10.635, 4.634], [6.381, 8.233, 0.691], [8.71, 8.687, 9.127], [2.766, 3.373, 5.307], [4.831, 2.286, 7.329], [1.275, 8.667, 7.291], [6.794, 10.678, 7.143], [6.14, 10.789, 2.174], [3.283, 5.642, 3.484], [9.548, 7.0, 6.987], [7.213, 7.578, 4.181], [2.114, 3.273, 2.389], [4.359, 8.432, 8.443], [5.129, 10.746, 4.97], [6.851, 7.819, 6.714], [0.186, 3.979, 6.756], [6.331, 5.14, 3.561], [10.245, 7.48, 0.484], [1.025, 1.044, 7.199], [1.835, 1.079, 4.699], [5.104, 5.985, 1.009], [7.276, 0.297, 9.91], [3.316, 0.743, 9.401]], "Sn": [[9.164, 0.421, 3.11], [10.365, 5.734, 5.487], [4.537, 2.31, 9.279], [2.758, 7.425, 4.302], [3.329, 0.364, 0.544], [9.779, 5.558, 0.134], [0.923, 10.257, 6.018], [10.588, 7.986, 8.428], [8.472, 10.652, 8.314], [6.006, 4.792, 10.563], [10.739, 2.357, 8.098], [6.97, 6.014, 5.446], [5.977, 1.954, 2.148]]}}, "structure_relaxed_by_dft": {"cubic_cell_side_angstrom": 10.83, "positions_angstrom": {"Ga": [[4.831, 9.993, 3.236], [6.757, 0.792, 5.485], [1.261, 2.74, 3.977], [1.94, 4.545, 6.41], [10.776, 10.598, 0.079], [1.651, 5.146, 2.612]], "In": [[6.107, 7.038, 2.481], [7.648, 6.868, 8.465], [8.204, 2.132, 10.399], [1.385, 10.64, 3.05], [4.293, 6.405, 7.468], [6.872, 3.315, 7.24], [7.573, 9.825, 0.711], [4.656, 7.655, 10.475], [3.612, 1.397, 5.788], [8.204, 4.117, 2.987], [5.127, 9.271, 6.618], [8.618, 8.754, 5.394], [9.947, 7.719, 2.528], [0.609, 2.794, 0.939], [1.997, 4.979, 9.741], [4.545, 4.213, 4.279], [1.492, 7.928, 0.603], [2.634, 9.648, 8.648]], "O": [[3.228, 10.43, 6.782], [0.385, 4.469, 3.952], [6.83, 3.455, 1.095], [4.712, 2.31, 3.582], [10.757, 1.745, 2.881], [0.036, 6.106, 9.222], [0.463, 9.514, 1.609], [3.264, 9.275, 0.071], [4.127, 7.586, 5.774], [8.973, 5.751, 2.028], [4.87, 1.615, 0.429], [2.044, 9.234, 4.54], [6.461, 3.116, 9.338], [0.885, 4.995, 0.826], [5.624, 6.214, 9.091], [6.844, 2.563, 5.381], [10.506, 10.288, 4.364], [9.726, 9.824, 6.947], [2.895, 4.972, 7.866], [9.558, 3.48, 0.289], [4.402, 8.225, 3.089], [1.391, 7.081, 2.63], [1.535, 6.22, 5.666], [8.641, 4.935, 4.879], [9.194, 0.539, 0.972], [8.662, 2.129, 7.962], [5.267, 5.057, 6.078], [4.02, 4.001, 10.141], [7.616, 5.198, 7.231], [1.394, 0.89, 0.626], [10.068, 7.49, 4.534], [1.022, 3.101, 9.541], [2.728, 6.84, 10.214], [7.907, 5.599, 10.148], [8.613, 9.32, 2.455], [3.388, 0.065, 2.485], [10.043, 0.713, 9.404], [0.752, 9.264, 9.748], [7.888, 2.042, 2.929], [7.983, 10.626, 4.643], [6.372, 8.215, 0.687], [8.677, 8.703, 9.14], [2.769, 3.361, 5.287], [4.818, 2.283, 7.311], [1.28, 8.65, 7.275], [6.777, 10.682, 7.132], [6.159, 10.764, 2.154], [3.286, 5.627, 3.484], [9.526, 6.993, 6.989], [7.218, 7.565, 4.174], [2.118, 3.27, 2.378], [4.37, 8.439, 8.442], [5.135, 10.723, 4.949], [6.845, 7.825, 6.71], [0.182, 3.982, 6.762], [6.338, 5.115, 3.553], [10.216, 7.481, 0.49], [1.005, 1.05, 7.172], [1.839, 1.072, 4.682], [5.09, 5.964, 1.017], [7.249, 0.312, 9.895], [3.291, 0.747, 9.384]], "Sn": [[9.154, 0.407, 3.103], [10.359, 5.727, 5.503], [4.525, 2.304, 9.261], [2.766, 7.413, 4.292], [3.323, 0.361, 0.54], [9.756, 5.558, 0.134], [0.942, 10.243, 6.004], [10.559, 8.002, 8.414], [8.453, 10.668, 8.297], [5.988, 4.78, 10.549], [10.712, 2.353, 8.088], [6.965, 6.008, 5.447], [5.966, 1.94, 2.147]]}}, "run_times": ["r²SCAN response to a field in our DFT code, 4 runs (99 to 102 atoms): 27 to 30 s each on one H100."]}